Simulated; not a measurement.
{"formula": "Cu2HgSnS4", "space_group": "I-42m", "property": "a calculation that gave no result", "of": {"calculation": "the Boltzmann equation for a metal", "settings": {"spin-orbit": true, "functional": "PBEsol"}}, "method": {"name": "An attempt at harmonic phonons and their coupling to the electrons by linear response in PBEsol, with spin–orbit coupling, and then at the Boltzmann equation", "program": "dft"}, "notes": ["The remaining notes are on the crystal's structure and ground state.", "r²SCAN puts Cu's and Ag's filled d levels too high, so such a compound's gap is typically 0.6 to 1.1 eV too narrow, and can close."], "structure": {"cell": {"a": 5.587, "c": 10.934}, "sites": [["Cu", "4d", 0, 0.5, 0.25], ["Hg", "2a", 0, 0, 0], ["Sn", "2b", 0, 0, 0.5], ["S", "8i", 0.2399, 0.2399, 0.3588]], "relaxed_in": "r²SCAN", "starting_structure": "a calculated one from the Materials Project"}, "ground_state": {"method": "r²SCAN", "program": "dft", "energy_above_hull_meV_per_atom": 6, "magnetic_order": "none"}, "notes_on_the_results": {"notes": ["No value is given. The calculation couldn't be completed. There were 2 runs, in which the phonons' mesh, the k-points and the Fermi surface's mesh stood for supercells of the following widths. At 11, 33 and 89 Å, the run couldn't be completed. At 16, 31 and 93 Å, the same happened. For the linear response, the crystal was first relaxed again in PBEsol, where its volume is 2.4% smaller. The second relaxation has no spin–orbit coupling."]}, "run_times": {"this_calculation": ["PBEsol single point, 2 runs (8 atoms): 6 s (75 k-points) and 13 s (600 k-points) on 4 vCPUs (AMD EPYC).", "PBEsol relaxation (8 atoms, 245 k-points, 5 steps): 14 s on 4 vCPUs (AMD EPYC).", "PBEsol+SOC DFPT electron–phonon coupling with its ground state, Boltzmann resistivity and Eliashberg equations, stopped by an error, 2 runs (8 atoms): 1.8 h (128 k-points, 16-point q-mesh) and 1.8 h (6×6×6 k-mesh, 2×2×2 q-mesh) on 60 vCPUs (Intel Xeon).", "Together these used 216 vCPU-hours."]}}